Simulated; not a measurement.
{"formula": "Li2O", "space_group": "Pnma", "property": "point defect", "of": {"defect": "S on O's site"}, "method": {"name": "r²SCAN supercell at one k-point, searched from several starting structures in PBEsol, relaxed in VASP, given its energies by single points in our DFT code, corrected for its size, and set against HSE06's band edges", "program": "VASP 6.6.1 for the supercells' structures, with our DFT code for their energies, our DFT code for the band edges and the permittivity, and pydefect 0.10.1 for the correction", "known_error": "This sort of defect wasn't checked systematically, but donors' levels deeper than 0.1 eV were 0.4 eV from measured ones on average, and anion vacancies' 0.6 eV, and localised holes were up to 0.8 eV too deep; formation energies were 0.5 eV off for Schottky and Frenkel pairs, nearly all in halides, and a like calculation of neutral oxygen vacancies was 0.8 eV off. All those tests but the oxygen vacancies' had VASP's energies for the supercells, and not our DFT code's. The cells weren't relaxed again in our DFT code, which would usually change the energies only slightly. A capture's relaxation and emission peak are more sensitive to that."}, "notes": ["Charges from +4 to −2 were calculated, in a supercell of 96 atoms whose images lie 9.9 Å apart. There, at one mean-value k-point, away from Γ, VASP relaxed 24 defect structures with PBEsol, and then, with r²SCAN, the best at each charge that the defect held. A relaxation stops, often at its first step in the second functional, once it is predicted to gain under 4 meV more in the first or 8 meV in the second, and that gain is counted. One that runs out of steps may have up to 50 meV left. The size correction (after Kumagai and Oba) uses a static permittivity of 11.6 to 14.8 by axis.", "O₂ is taken as no richer than at 1000 K and 1 bar, and all else is at 0 K.", "The remaining notes are on the crystal's structure and ground state.", "The gap in r²SCAN is typically 20 to 30% too narrow, by our tests."], "caution": "Some of these results are doubtful; see the notes after them.", "values": {"host_band_gap_eV": 7.49, "stable_charges": [2, 1, 0, -1, -2], "further_charges_may_be_stable": true, "transition_levels": [{"charges": "+2/+1", "above_valence_band_eV": null, "below_conduction_band_eV": null}, {"charges": "+1/0", "above_valence_band_eV": 1.09, "below_conduction_band_eV": 6.39, "kind": "hole localised at the defect"}, {"charges": "0/-1", "above_valence_band_eV": 7.06, "below_conduction_band_eV": 0.43}, {"charges": "-1/-2", "above_valence_band_eV": 7.22, "below_conduction_band_eV": 0.27}], "formation_energy_with_fermi_level_at_valence_band_top_eV": {"+2": null, "+1": 0.75, "0": 1.84, "-1": 8.9, "-2": 16.13}, "formation_energy_with_fermi_level_in_mid_gap_eV": 1.84, "growth_for_these_energies": {"favours_the_defect": "most", "chemical_potentials_from_elements_at_0_K_eV": {"S": -1.29, "O": -2.44}, "in_equilibrium_with": ["solid Li₂S from the Materials Project"]}, "unpaired_electrons": {"+2": null, "+1": 1, "0": 0, "-1": 1, "-2": 0}, "capture_of_a_carrier": {"charge_before": 1, "captures": "electron", "zero_phonon_line_eV": 6.39, "relaxation_energy_eV": 1.3, "mean_phonon_energy_meV": 67, "huang_rhys_factor": 19.4, "classical_barrier_to_nonradiative_capture_eV": 4.98, "emission_peak_if_radiative_eV": 5.09, "emission_width_at_300_K_eV": 0.75}}, "structure": {"cell": {"a": 5.054, "b": 3.089, "c": 5.813}, "sites": [["Li", "4c", 0.011, 0.25, 0.159], ["Li", "4c", 0.141, 0.25, 0.5799], ["O", "4c", 0.2541, 0.25, 0.9005]], "relaxed_in": "r²SCAN", "starting_structure": "a calculated one from the Materials Cloud three-dimensional crystals database, as copied in the data set Massive Atomic Diversity"}, "ground_state": {"method": "r²SCAN", "program": "our DFT code", "energy_above_hull_meV_per_atom": 89, "magnetic_order": "none"}, "notes_on_the_results": {"notes": ["Aligned by the mean electrostatic potential, HSE06's valence-band top lies 0.83 eV below r²SCAN's, and its conduction-band bottom 0.07 eV above r²SCAN's, whose gap is 6.59 eV with the supercell's settings. Unless it is said below, a deep level stays put while those edges move, so its depth changes by that edge's shift.", "The formation energies and levels are from single points in our DFT code with r²SCAN, at the same k-point, on the structures that VASP relaxed: the perfect cell's and the defect's at charges of +4, +3, +2, +1, 0, −1 and −2, and also as the trapped hole distorts it. The elements' energies are our DFT code's too, as the chemical potentials are. The structures, the spins, the orbitals that decide which states count and the relaxation that follows a capture are VASP's. So are r²SCAN's own gap and band edges above, and the energy by which the perfect crystal traps a carrier, which therefore compares only roughly with the energies here.", "The level (+2/+1) isn't settled, since if the localised hole comes out too deep, it comes out too near the valence band. At the level (+1/0) the hole is localised on and around one O (one with 7 Li neighbours). Its energy is taken from the orbital that it empties, in the distorted cell with that orbital filled, since r²SCAN would spread it out, and moves with the valence-band top from r²SCAN to HSE06.", "At a charge of 0, it has 9 Li at 2.17 to 2.40 Å, where O had 9 Li at 1.94 to 2.40 Å. At a charge of −1, with one unpaired electron, it has 9 Li at 2.19 to 2.44 Å, where O had 9 Li at 1.94 to 2.40 Å. At a charge of +2, it has 1 O at 1.73 Å, where O had 7 Li at 1.94 to 2.07 Å (of which 7 Li are now 2.18 to 2.60 Å away), and lies 0.5 Å off the site, and one O atom has moved 0.9 Å towards the defect's site. At a charge of −2, it has 9 Li at 2.19 to 2.45 Å, where O had 9 Li at 1.94 to 2.40 Å. At a charge of +1 the defect has the localised hole. 41% of its orbital is on one O, with 35% on one S nearby. The O's 7 bonds to Li, of 1.88 to 2.00 Å, lengthen by between 0.00 and 0.21 Å.", "At a charge of +1 the defect can capture an electron from the conduction-band bottom, which frees 6.39 eV. The atoms then move, by 1.9 amu^½ Å in mass-weighted distance, and give 1.30 eV to phonons, so the emission peaks at 5.09 eV. Of that relaxation, 0.57 eV is the correction for the cell's size, mostly for the ions' polarisation beyond it. The motion and its forces are only those within the cell. By the forces that set off that motion, the phonons' mean energy is 67 meV, and so the Huang–Rhys factor is 19. That makes the band 0.70 eV wide at half its height in the cold, and 0.75 eV at 300 K. The two states' parabolas cross 5.0 eV up, which is the classical barrier to capture without light. Any error in HSE06's gap passes into these energies. Stiff modes rule the phonons' mean energy, so the Huang–Rhys factor is a lower bound. The electron is taken from its band's edge, though by this method it first traps itself in this crystal, by 0.82 eV, which would lower the zero-phonon line by as much. In our tests in GaN, this method's emission peaks were 0.15 to 0.9 eV too low.", "That near the conduction-band bottom, and at so high a charge, (−1/−2) may not lie in the gap at all, given the error of the correction for the cell's size.", "A state at a charge of +3 isn't counted, since this method can't put a further, loosely held hole on the same footing as the trapped first one.", "By this method a hole also traps itself in the perfect crystal, by 0.61 eV, so no more than the rest of its depth binds it to the defect.", "The charge +1 may not be stable, since its hole moves with a band edge that may lie far beyond HSE06's. By this method, the last electron at a charge of −1 and −2 is bound hardly more deeply, if at all, than one that traps itself in the perfect crystal, which gains 0.82 eV with its self-interaction avoided. So it may belong or pass to the host, and those charges may not be stable. The charge −1 is stable by only 0.08 eV, which is within this method's error, so it may not be stable at all. An electron that might trap itself beside it wasn't sought. Only the nearest neighbours are listed, so longer bonds may be left out. HSE06 often makes so wide a gap too narrow, by a few tenths of an eV or, in the widest, by over 2 eV, so levels may lie further from one edge or both than is given, and one just inside the true gap may be missed. The edges' error also passes into the formation energies of charged states, and of those with a shallow or localised carrier.", "With two or more holes, this defect may have a lower structure than the search found, since the atoms around it can then bond or move in more ways than were tried. So the values that this is likeliest to change aren't given, and the others are for the structures that were found.", "The remaining notes are on the crystal's structure and ground state.", "The crystal lies 89 meV per atom above another structure of this formula, a measured one (COD 4121514) in space group Fm-3m."]}, "run_times": {"this_property": ["Our DFT code, r²SCAN single point, 10 runs: from 5 s (12 atoms, 108 k-points) to 58 s (96 atoms, 1 k-point, spin-polarised, charged cell) on 4 vCPUs, summing to 4.8 min.", "Our DFT code, HSE06 single point (12 atoms, 72 k-points): 8 s on 16 vCPUs (AMD EPYC).", "Our DFT code, r²SCAN single point with band energies, 2 runs (12 atoms, 250 k-points): 6 s (bands at 4 k-points) and 7 s (bands at 18 k-points) on 4 vCPUs.", "Our DFT code, r²SCAN DFPT Γ-point phonons, permittivity and Born charges with their ground state (12 atoms, 108 k-points, further k-points of its own for the field's response): 8 s on 16 vCPUs (AMD EPYC).", "pydefect, finite-size charge corrections, 35 runs: 2 to 4 s each on 4 vCPUs, summing to 87 s.", "Its runs, timed or not, include those on the perfect crystal, and any on an element, but not those behind its hull of competing phases."]}}